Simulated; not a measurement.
{"formula": "KDy(CO3)2", "space_group": "C2/c", "property": "orbital make-up of the electronic states", "method": {"name": "r²SCAN, with Löwdin's projections of the states", "program": "our DFT code", "known_error": "In our tests on 61 crystals, our DFT code and VASP agreed within 0.05 eV on a centre and 1 point on a share nine times in ten, but another choice of orbitals often changes a share by 10 to 60% of itself, and typically moves a centre by 0.1 eV, or by 0.3 for an early metal's d and 0.7 for a metal's p."}, "notes": ["Our DFT code projects the states on free atoms' orbitals, made orthogonal by Löwdin's method, and our own script averages over energy, so counts and shares are approximate.", "A shell's centre is the mean energy of the middle 80% of its filled states, over all its element's atoms, and its marks are the means around their 10% and 90% points. Its count includes its share of the bonds, so a formally empty shell has one too.", "What a shell has below the lowest energy that is counted, as in the 2s bands of N, O and F, is left out, so its count can be short.", "Energies are from the valence-band top, and states are counted down to −12 eV, or −17 for K 3p. A shell may have gaps between its marks, so its centre is a mean and needn't be a level. Weight in a distant band can pull a mark far out, and the centre too.", "The shares of the highest filled and the lowest empty state are means over any states that are degenerate with them. Those within 0.3 eV can differ, since a flatter band nearby can outweigh that state.", "The rest of the states lies in shells that aren't named, such as most elements' outer s, or in no orbital, as between the atoms. Most metals' empty p shells aren't projected on, so their neighbours' counts and shares take in part of that weight.", "The d shell of Dy is wide enough to take in part of the neighbours' states, so its weight in the filled states can be too high.", "The remaining notes are on the crystal's structure and ground state.", "Dy is calculated as trivalent, with its 4f electrons held in the core, so their moment and levels are left out. Its PAW file is pslibrary's, regenerated with an added f projector that was set by agreement with VASP.", "The gap in r²SCAN is usually too narrow, but the 4f levels that are left out, above all Pr's and Tb's, can really lie inside a wide gap, and make the real one narrower still."], "values": {"filled_shells": {"K 3p": {"electrons_per_atom": 6.0, "centre_eV": -11.41, "lower_mark_eV": -11.5, "upper_mark_eV": -11.3}, "Dy 5d": {"electrons_per_atom": 1.2, "centre_eV": -4.14, "lower_mark_eV": -7.7, "upper_mark_eV": -1.1}, "C 2p": {"electrons_per_atom": 1.4, "centre_eV": -5.94, "lower_mark_eV": -6.6, "upper_mark_eV": -5.3}, "O 2p": {"electrons_per_atom": 4.8, "centre_eV": -3.1, "lower_mark_eV": -7.1, "upper_mark_eV": -0.7}}, "shares_within_0.3_eV_of_the_valence_band_top_percent": {"O 2p": 98, "Dy 5d": 1, "the rest": 1}, "shares_within_0.3_eV_of_the_conduction_band_bottom_percent": {"Dy 5d": 54, "C 2p": 32, "O 2p": 10, "the rest": 3}, "shares_of_the_highest_filled_state_percent": {"O 2p": 97, "Dy 5d": 2, "the rest": 1}, "shares_of_the_lowest_empty_state_percent": {"Dy 5d": 58, "C 2p": 33, "O 2p": 6, "the rest": 3}}, "structure": {"cell": {"a": 8.379, "b": 9.544, "c": 6.902, "beta": 110.15}, "sites": [["K", "4e", 0, 0.1229, 0.25], ["Dy", "4e", 0, 0.5936, 0.25], ["C", "8f", 0.231, 0.3754, 0.2549], ["O", "8f", 0.0846, 0.3828, 0.1048], ["O", "8f", 0.1739, 0.2306, 0.7239], ["O", "8f", 0.232, 0.0215, 0.6185]], "relaxed_in": "r²SCAN", "starting_structure": "a calculated one from the Materials Project"}, "ground_state": {"method": "r²SCAN", "program": "our DFT code", "energy_above_hull_meV_per_atom": 0, "magnetic_order_without_4f_moments": "none"}, "notes_on_the_results": {"notes": ["The highest energy at which K 3p holds most of the states is −11.30 eV, and the next band begins 2.65 eV above that."]}, "run_times": {"this_property": ["Our DFT code, r²SCAN single point with density of states (20 atoms, 4×4×4 k-mesh, 9×9×9 k-mesh for the density of states): 48 s on 16 vCPUs (AMD EPYC)."]}}